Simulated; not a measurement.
{"formula": "Cr2Ni9As", "space_group": "P-1", "property": "relaxed structure and formation energy", "method": {"name": "r²SCAN", "program": "dft", "known_error": "On magnetic metals in our tests, it missed measured formation enthalpies by 0.08 eV per atom and volumes by 2% on average. Its competing phases and elements may have used any of our builds. Put on one zero, their energies agreed within 0.13 meV per atom in nine of ten, but about one magnetic run in fifty ended in another state."}, "notes": ["A learned potential took the relaxation's first steps, and DFT finished it. No distortion of lower symmetry was looked for, except any that an order of spins or orbitals brings, so the crystal may be unstable against one.", "The hull is built from a list of measured and predicted phases of these elements, in the same method. Most of those were relaxed by a learned potential and then loosely by DFT, which in a few left the potential's cell as it was.", "In our tests the cohesive energies of 22 transition metals missed by 0.4 eV per atom on average, and a compound carries its elements' errors in proportion.", "The states at the Fermi level are averaged over about 0.1 eV.", "A label such as Ni1 counts that element's sites, in the structure's order.", "Our list of phases has no other structure of this formula, so none was compared.", "r²SCAN puts the magnetic metals Cr, Fe and Co too low in energy beside many of their compounds, so one that has been made can seem unstable, most of all where that element is among its competing phases. In our tests, the formation energies of CoSb, Co₂P, Zr₂Co, HfCo₂, FeGe, FeSi and Cr₃Si lay about 0.1 to 0.2 eV per atom above measured ones, but those of Pt's alloys with Cr or Fe (CrPt₃, FePt, FePt₃ and Fe₃Pt) lay about as far below.", "r²SCAN can give a metal moments that are too large, or that the real one lacks, and can choose the wrong order."], "structure": {"cell": {"a": 4.342, "b": 5.559, "c": 6.149, "alpha": 111.03, "beta": 91.09, "gamma": 104.47}, "sites": [["Cr", "2i", 0.4132, 0.7496, 0.9276], ["Ni", "1a", 0, 0, 0], ["Ni", "2i", 0.0878, 0.7507, 0.585], ["Ni", "2i", 0.1685, 0.5022, 0.1689], ["Ni", "2i", 0.2406, 0.2419, 0.7497], ["Ni", "2i", 0.3329, 1.0045, 0.3371], ["As", "1h", 0.5, 0.5, 0.5]], "relaxed_in": "r²SCAN", "before_relaxation": {"source": "a calculated one from the Alexandria database", "space_group": "P-1", "cell": {"a": 4.401, "b": 5.514, "c": 6.166, "alpha": 110.96, "beta": 91.65, "gamma": 104.25}, "sites": [["Cr", "2i", 0.4232, 0.7712, 0.9376], ["Ni", "1a", 0, 0, 0], ["Ni", "2i", 0.0976, 0.7529, 0.5908], ["Ni", "2i", 0.1651, 0.4957, 0.1631], ["Ni", "2i", 0.2528, 0.2539, 0.7542], ["Ni", "2i", 0.327, 0.9996, 0.3329], ["As", "1h", 0.5, 0.5, 0.5]]}}, "values": {"formation_energy_eV_per_atom": 0.001, "energy_above_hull_meV_per_atom": 85, "cohesive_energy_eV_per_atom": 4.31, "band_gap_eV": 0.0, "states_at_fermi_level_per_eV_per_atom": 1.08, "unenhanced_sommerfeld_coefficient_mJ_per_K2_per_mol_of_atoms": 2.55, "density_g_per_cm3": 8.82, "volume_Å3_per_atom": 11.1, "magnetic_order": "antiferromagnetic", "kind_of_order_is_decided_in_this_method": true, "net_moment_μB_per_formula_unit": 0.0, "dimensions_of_bonding": 3, "is_polar": false, "nearest_neighbours_Å": {"Cr–Ni": 2.45, "Ni–Ni": 2.45, "Ni–As": 2.47}, "neighbours": {"Cr": "10 Ni at 2.45 to 2.58 Å, 1 Cr at 2.50 Å and 1 As at 2.58 Å", "Ni1": "8 Ni at 2.47 to 2.52 Å and 4 Cr (2 at 2.49 and 2 at 2.52 Å) [cuboctahedron]", "Ni2": "9 Ni at 2.45 to 2.52 Å, 2 As at 2.49 and 2.53 Å and 1 Cr at 2.52 Å", "Ni3": "3 Cr (1 at 2.45, 1 at 2.50 and 1 at 2.52 Å), 1 As at 2.48 Å and 8 Ni at 2.49 to 2.54 Å", "Ni4": "2 Cr at 2.45 and 2.53 Å, 9 Ni at 2.45 to 2.54 Å and 1 As at 2.55 Å", "Ni5": "9 Ni at 2.47 to 2.52 Å, 1 As at 2.47 Å and 2 Cr at 2.49 and 2.58 Å", "As": "10 Ni at 2.47 to 2.55 Å and 2 Cr at 2.58 Å [AsNi₁₀Cr₂ cuboctahedron]"}, "lowest_mixture_of_other_formulas": [{"formula": "Ni", "share_of_atoms": 0.667}, {"formula": "CrNiAs", "space_group": "P-62m", "share_of_atoms": 0.25, "formation_energy_eV_per_atom": -0.336, "structure_is_from": "the Materials Project"}, {"formula": "Cr", "share_of_atoms": 0.083}], "energy_above_that_mixture_meV_per_atom": 85}, "notes_on_the_results": {"notes": ["The formation energy is relative to antiferromagnetic bcc Cr, ferromagnetic fcc Ni and black As (not its usual form)."]}, "run_times": {"relaxation_and_ground_state": ["The learned potential PET-OMat, first guess at the structure, which DFT may not use (12 atoms): 11 s on 4 vCPUs (AMD EPYC).", "r²SCAN single point (12 atoms, 72 k-points, spin-polarised): 53 s on 4 vCPUs (Intel Xeon).", "r²SCAN single point, 26 runs: from 9 s (12 atoms, 378 k-points, light settings) to 3.6 min (24 atoms, 384 k-points, spin-polarised) on 16 vCPUs, summing to 36 min.", "r²SCAN relaxation, 4 runs (spin-polarised): from 36 s (12 atoms, 324 k-points, 6 steps) to 54 s (24 atoms, 144 k-points, 5 steps) on 16 vCPUs (AMD EPYC), summing to 3.1 min.", "r²SCAN single point with band energies, 3 runs (24 atoms, 384 k-points, spin-polarised): from 1.7 min (bands at 156 k-points) to 3.6 min (bands at 155 k-points) on 16 vCPUs, summing to 7.0 min.", "Together these used 12 vCPU-hours."]}}